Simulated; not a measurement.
{"material": "amorphous Hf₂P₂O₉ on GaN", "family": "amorphous insulators on GaN and silicon carbide", "design": {"channel": "GaN", "host": "P", "guest": "Hf", "share": 0.5, "nitrogen": 0}, "what": "one cell of amorphous Hf₂P₂O₉", "formula": "Hf16O72P16", "method": "Quenched from the melt with the learned potential PET-MAD, which also gave the vibrations, and relaxed with its cell in r²SCAN (our DFT code). The gap with vibrations is from one snapshot, so its difference from the gap at rest is noisy. A gap is at Γ. It passes over one filled level for every 20 anions, and up to as many empty ones that are spread over fewer than ten atoms. The optical permittivity is from r²SCAN in VASP.", "check_against_measurements": {"summary": "Barriers for holes were compared with 18 photoemission values from three groups, mostly of simple oxides on GaN. A change of insulator within one group's values was 0.63 eV off, against 1.03 eV for predicting no change, but among the metal oxides alone it was hardly better than predicting no change. Barriers for electrons failed the same check (1.6 eV off, no better than no change), and oxynitrides, the interface's own dipole and the other properties are unchecked.", "properties": {"barrier for holes": {"bar": "missed, with an error in a change of 0.63 eV, where 0.5 was allowed and predicting no change gives 1.03", "least_change_taken_as_resolved": "0.65 eV"}}, "failed": {"barrier for electrons": "an error in a change of 1.63 eV, against a bar of 0.50 and 1.60 for predicting no change"}}, "known_limit": "Against 12 measured cases on GaN and SiC, ten of this method's conduction edges were within about 0.8 eV, as often high as low. MgO's was about 3 eV too low, and that of an oxide of Al and Ti 1.5 eV too high. So a change in the barrier for electrons between insulators was no better than predicting none.", "caveats": ["By our own rule, a cell is partly crystallised if its cations' strongest Bragg peak is over half a perfect crystal's. Glassy ones have 0.15 to 0.4 of it, and some lie between.", "The hybrid's gaps of these glasses can miss those of real films by about 2 eV either way. Silica's is 9.9 eV against a measured 8.9 (Afanas'ev and Stesmans, 2000), and MgO's barriers on GaN are 2.3 eV for holes and 0.1 for electrons, against a measured 1.2 and 2.8 (Supardan and colleagues, 2019)."], "quench_ps": 13.8, "partly_crystallised": false, "density_g_cm3": 4.939, "optical_permittivity_zz": 2.832, "gap_ev": {"r2scan": 5.051, "hse06": 6.263, "dielectric_dependent_pbe0": 8.085, "dielectric_dependent_pbe0_with_vibrations": 7.878}, "cations": {"Hf": {"anions_around": 6.188, "median_bond_angstrom": 2.076}, "P": {"anions_around": 4.0, "median_bond_angstrom": 1.528}}, "largest_force_left_ev_angstrom": 0.05, "structure_from_learned_potential": {"lattice_angstrom": [[11.478, 0.0, 0.0], [0.0, 11.478, 0.0], [0.0, 0.0, 11.478]], "sites_fractional": [["O", 0.2012, 0.3213, 0.2779], ["O", 0.5427, 0.6513, 0.411], ["P", 0.525, 0.7387, 0.5102], ["O", 0.7837, 0.6922, 0.7316], ["Hf", 0.8988, 0.3247, 0.7048], ["O", 0.1661, 0.9717, 0.3527], ["O", 0.5816, 0.4854, 0.2634], ["O", 0.7278, 0.1927, 0.1962], ["O", 0.9707, 0.7781, 0.4177], ["O", 0.3469, 0.1827, 0.1426], ["O", 0.7161, 0.9866, 0.2592], ["O", 0.8495, 0.4924, 0.7598], ["P", 0.9105, 0.2502, 0.0036], ["O", 0.3184, 0.0431, 0.5674], ["O", 0.2486, 0.6047, 0.9374], ["P", 0.0895, 0.0686, 0.3051], ["Hf", 0.815, 0.7405, 0.5412], ["O", 0.6318, 0.1399, 0.3881], ["P", 0.703, 0.7954, 0.0613], ["O", 0.6355, 0.7489, 0.582], ["P", 0.288, 0.6816, 0.2759], ["O", 0.3496, 0.7948, 0.2965], ["Hf", 0.9354, 0.0419, 0.8687], ["Hf", 0.2104, 0.4074, 0.6141], ["O", 0.5448, 0.3102, 0.8675], ["P", 0.6585, 0.1049, 0.2639], ["O", 0.2117, 0.449, 0.0876], ["O", 0.4439, 0.1982, 0.6581], ["O", 0.7873, 0.5822, 0.4558], ["O", 0.2458, 0.9825, 0.9683], ["O", 0.9864, 0.7607, 0.2121], ["O", 0.7693, 0.7034, 0.9765], ["O", 0.9229, 0.1163, 0.6764], ["Hf", 0.1937, 0.2671, 0.1005], ["O", 0.8058, 0.5141, 0.232], ["O", 0.2189, 0.5902, 0.5716], ["P", 0.2869, 0.6967, 0.6084], ["Hf", 0.656, 0.6153, 0.8452], ["O", 0.4819, 0.8584, 0.475], ["O", 0.0313, 0.2917, 0.0385], ["O", 0.1207, 0.1186, 0.1878], ["Hf", 0.8578, 0.8868, 0.283], ["Hf", 0.3881, 0.5809, 0.8303], ["O", 0.9011, 0.2444, 0.867], ["Hf", 0.8864, 0.4451, 0.3913], ["O", 0.8655, 0.3315, 0.5313], ["O", 0.0701, 0.6166, 0.0583], ["Hf", 0.6849, 0.6224, 0.3023], ["O", 0.7298, 0.0926, 0.5792], ["O", 0.0995, 0.0776, 0.8309], ["O", 0.1641, 0.7114, 0.3326], ["O", 0.7537, 0.7849, 0.3741], ["P", 0.5439, 0.3952, 0.9699], ["P", 0.822, 0.028, 0.6477], ["O", 0.9538, 0.6434, 0.6245], ["O", 0.8214, 0.3334, 0.0516], ["O", 0.6497, 0.4827, 0.963], ["O", 0.5148, 0.6904, 0.8809], ["O", 0.5604, 0.3307, 0.0842], ["P", 0.3242, 0.1404, 0.6589], ["O", 0.0532, 0.3848, 0.6951], ["O", 0.3113, 0.0772, 0.7801], ["O", 0.9756, 0.8865, 0.9343], ["P", 0.2223, 0.0795, 0.8895], ["Hf", 0.7004, 0.2593, 0.5065], ["O", 0.255, 0.8055, 0.5406], ["O", 0.432, 0.4674, 0.9656], ["O", 0.3471, 0.4397, 0.7262], ["O", 0.3748, 0.074, 0.3345], ["O", 0.7446, 0.3446, 0.3559], ["P", 0.4229, 0.16, 0.2462], ["O", 0.9636, 0.0236, 0.3076], ["Hf", 0.9493, 0.7404, 0.0069], ["Hf", 0.5264, 0.3539, 0.6958], ["O", 0.5362, 0.0961, 0.1988], ["Hf", 0.3242, 0.9337, 0.4305], ["O", 0.3371, 0.5714, 0.3249], ["Hf", 0.7045, 0.3711, 0.1839], ["O", 0.8239, 0.8435, 0.1131], ["O", 0.5602, 0.3739, 0.5116], ["O", 0.3254, 0.3875, 0.4866], ["P", 0.0965, 0.3071, 0.3559], ["O", 0.8554, 0.9155, 0.5793], ["O", 0.6325, 0.8823, 0.0027], ["P", 0.899, 0.6167, 0.7426], ["O", 0.0953, 0.1727, 0.3981], ["O", 0.8983, 0.1175, 0.0272], ["O", 0.2276, 0.2283, 0.6439], ["O", 0.2639, 0.6612, 0.1427], ["O", 0.6505, 0.7209, 0.1596], ["O", 0.6968, 0.3069, 0.6794], ["O", 0.9823, 0.327, 0.2901], ["Hf", 0.4486, 0.4303, 0.3844], ["O", 0.2345, 0.2041, 0.9417], ["O", 0.9676, 0.6536, 0.8495], ["P", 0.0294, 0.6999, 0.3258], ["O", 0.005, 0.5731, 0.337], ["O", 0.4257, 0.6739, 0.5815], ["O", 0.7924, 0.9877, 0.7737], ["O", 0.09, 0.384, 0.4632], ["O", 0.5555, 0.5217, 0.7414], ["O", 0.4566, 0.2763, 0.3022], ["P", 0.1957, 0.5748, 0.0532], ["O", 0.291, 0.7073, 0.7395]]}, "structure_after_r2scan": {"lattice_angstrom": [[11.709, 0.082, -0.02], [0.082, 11.121, 0.014], [-0.02, 0.014, 11.627]], "sites_fractional": [["O", 0.1963, 0.3239, 0.2725], ["O", 0.5406, 0.6382, 0.4175], ["P", 0.5211, 0.734, 0.5113], ["O", 0.7766, 0.693, 0.7335], ["Hf", 0.9106, 0.3216, 0.7016], ["O", 0.1649, 0.9615, 0.3507], ["O", 0.5846, 0.4854, 0.2627], ["O", 0.7211, 0.1909, 0.1965], ["O", 0.9712, 0.7801, 0.4145], ["O", 0.351, 0.1869, 0.1397], ["O", 0.7146, 0.9827, 0.2644], ["O", 0.8502, 0.4869, 0.7599], ["P", 0.9151, 0.2545, 0.0048], ["O", 0.3272, 0.0424, 0.5658], ["O", 0.2472, 0.6102, 0.9345], ["P", 0.0916, 0.0629, 0.3022], ["Hf", 0.8082, 0.738, 0.5442], ["O", 0.6303, 0.1417, 0.39], ["P", 0.7021, 0.8003, 0.0669], ["O", 0.6301, 0.7466, 0.5812], ["P", 0.283, 0.6834, 0.2702], ["O", 0.3428, 0.7994, 0.2911], ["Hf", 0.9393, 0.0427, 0.8694], ["Hf", 0.2161, 0.4077, 0.6103], ["O", 0.5488, 0.3109, 0.868], ["P", 0.6544, 0.1035, 0.2676], ["O", 0.2173, 0.4471, 0.0803], ["O", 0.4443, 0.1957, 0.6678], ["O", 0.7844, 0.579, 0.4584], ["O", 0.2476, 0.9621, 0.9599], ["O", 0.9875, 0.76, 0.211], ["O", 0.7634, 0.7055, 0.9802], ["O", 0.9258, 0.1175, 0.6772], ["Hf", 0.1944, 0.2628, 0.0985], ["O", 0.8039, 0.5197, 0.2331], ["O", 0.2167, 0.5943, 0.5717], ["P", 0.2856, 0.7012, 0.6079], ["Hf", 0.6481, 0.6275, 0.8483], ["O", 0.4791, 0.8549, 0.4677], ["O", 0.0323, 0.2967, 0.0421], ["O", 0.1254, 0.1115, 0.1859], ["Hf", 0.8596, 0.8862, 0.2851], ["Hf", 0.3862, 0.5861, 0.8306], ["O", 0.9094, 0.2496, 0.8693], ["Hf", 0.8857, 0.4423, 0.3915], ["O", 0.8655, 0.3329, 0.5332], ["O", 0.0705, 0.6138, 0.0532], ["Hf", 0.6837, 0.6243, 0.3059], ["O", 0.7362, 0.0918, 0.58], ["O", 0.1009, 0.0669, 0.8291], ["O", 0.1625, 0.7061, 0.3303], ["O", 0.7551, 0.7865, 0.3788], ["P", 0.5455, 0.3976, 0.9694], ["P", 0.8266, 0.0273, 0.6504], ["O", 0.9455, 0.645, 0.6296], ["O", 0.8238, 0.3367, 0.0526], ["O", 0.6463, 0.49, 0.9635], ["O", 0.5072, 0.7026, 0.879], ["O", 0.5647, 0.3314, 0.0822], ["P", 0.3282, 0.136, 0.6617], ["O", 0.0581, 0.3852, 0.6892], ["O", 0.3093, 0.0672, 0.7783], ["O", 0.9734, 0.8852, 0.9422], ["P", 0.2221, 0.0656, 0.8865], ["Hf", 0.7019, 0.2621, 0.5073], ["O", 0.255, 0.811, 0.5372], ["O", 0.4337, 0.4704, 0.9646], ["O", 0.3478, 0.445, 0.7235], ["O", 0.3685, 0.0802, 0.3319], ["O", 0.7476, 0.3437, 0.3551], ["P", 0.4224, 0.1642, 0.2451], ["O", 0.9662, 0.0242, 0.3029], ["Hf", 0.9431, 0.7362, 0.0112], ["Hf", 0.5306, 0.3539, 0.6973], ["O", 0.5338, 0.0921, 0.2055], ["Hf", 0.3236, 0.9357, 0.4263], ["O", 0.3375, 0.571, 0.3162], ["Hf", 0.7047, 0.3727, 0.1822], ["O", 0.8229, 0.8423, 0.1181], ["O", 0.5603, 0.3746, 0.5132], ["O", 0.33, 0.3914, 0.485], ["P", 0.0981, 0.3068, 0.3539], ["O", 0.8604, 0.9118, 0.5836], ["O", 0.6345, 0.8933, 0.0102], ["P", 0.8914, 0.6165, 0.7457], ["O", 0.1022, 0.1681, 0.3945], ["O", 0.9037, 0.1175, 0.0271], ["O", 0.2319, 0.2265, 0.6452], ["O", 0.2577, 0.6654, 0.1389], ["O", 0.6496, 0.7255, 0.1642], ["O", 0.6946, 0.3059, 0.6776], ["O", 0.9824, 0.3228, 0.2936], ["Hf", 0.4523, 0.4382, 0.3873], ["O", 0.2305, 0.1918, 0.943], ["O", 0.9561, 0.6541, 0.8524], ["P", 0.0299, 0.6994, 0.3247], ["O", 0.0031, 0.5698, 0.3372], ["O", 0.4222, 0.6728, 0.5821], ["O", 0.7986, 0.9879, 0.7751], ["O", 0.096, 0.3818, 0.462], ["O", 0.5538, 0.5262, 0.7464], ["O", 0.4571, 0.2827, 0.2992], ["P", 0.1958, 0.5768, 0.048], ["O", 0.29, 0.7154, 0.7365]]}, "run_times": ["r²SCAN and HSE06 on the channel's crystal in our DFT code (4 atoms): 11 s on 16 vCPUs (Intel Xeon).", "melt, quench and vibrations of the glass with PET-MAD, 6 runs (104 atoms): 1,494 to 1,848 s each on 4 vCPUs (AMD EPYC).", "r²SCAN relaxation of the glass in our DFT code, 6 runs (104 atoms): 165 to 645 s each on 16 vCPUs (AMD EPYC, Intel Xeon).", "levels of the glass in our DFT code, once with HSE06 and twice with dielectric-dependent PBE0, 6 runs (104 atoms): 415 to 674 s each on 16 vCPUs (AMD EPYC, Intel Xeon).", "melt and quench of the insulator on the channel with PET-MAD, 10 runs (281 atoms): 1,276 to 2,698 s each on 16 vCPUs (AMD EPYC).", "r²SCAN relaxation of the stack in our DFT code, 10 runs (371 atoms): 486 to 1,045 s each on 16 vCPUs (AMD EPYC, Intel Xeon)."]}